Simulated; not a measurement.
{"formula": "Ba2Pt6SbP", "space_group": "C2/m", "property": "electric field gradients and quadrupole couplings", "method": {"name": "r²SCAN", "program": "dft", "known_error": "In our tests on 74 crystals, 83 quadrupole couplings of various elements lay typically 10% from the measured ones, and within 25% four times in five, though small ones can be far off."}, "notes": ["The gradients are for atoms at rest. Vzz is the tensor's principal value of largest size. A coupling is the size of eQVzz/h, for the isotope's tabulated quadrupole moment Q (Stone, IAEA, INDC(NDS)-0833, 2021). A site's number counts its element's sites in the structure's order.", "Spin–orbit coupling is left out, which can move the gradients at and beside Pt and Sb. In our tests it moved some heavy elements' by next to nothing, and Bi's in Bi₂Se₃ by over half."], "caution": "Some of these results are doubtful; see the notes after them.", "structure": {"cell": {"a": 11.903, "b": 5.786, "c": 7.992, "beta": 126.19}, "sites": [["Ba", "4i", 0.2555, 0, 0.819], ["Pt", "4i", 0.2563, 0, 0.357], ["Pt", "8j", 0.042, 0.2532, 0.3087], ["Sb", "2a", 0, 0, 0], ["P", "2d", 0, 0.5, 0.5]], "relaxed_in": "r²SCAN", "starting_structure": "a calculated one from the Alexandria database"}, "values": {"sites": {"Ba": {"Vzz_1e21_V_per_m2": -4.62, "asymmetry": 0.96, "isotope": "137Ba", "quadrupole_coupling_size_MHz": 26.4, "highest_NQR_line_MHz": 15.1}, "Pt1": {"Vzz_1e21_V_per_m2": null}, "Pt2": {"Vzz_1e21_V_per_m2": null}, "Sb": {"Vzz_1e21_V_per_m2": -5.54, "asymmetry": 0.66, "Vzz_axis": "along b", "isotope": "121Sb", "quadrupole_coupling_size_MHz": 72.8, "highest_NQR_line_MHz": 20.4}, "P": {"Vzz_1e21_V_per_m2": 1.58, "asymmetry": 0.57}}}, "ground_state": {"method": "r²SCAN", "program": "dft", "energy_above_hull_meV_per_atom": 60, "magnetic_order": "none"}, "notes_on_the_results": {"notes": ["In 10²¹ V/m², Vzz comes out as −15.7 (asymmetry 0.11) at Pt1 and −12.4 (asymmetry 0.39) at Pt2. That isn't given as a value, since it's what is left of large parts that cancel, on which our codes have disagreed.", "By Löwdin's projections, Sb's p orbital along the axis of Vzz holds 1.20 electrons, and the two across it 1.16 each on average. These counts move charge from anions to cations, so they compare only between sites with like neighbours, and to about 0.03 electron. In our tests an imbalance of under 0.2 electron followed the gradient poorly.", "At Ba and P, a coarser mesh of k-points may change the gradient by up to a quarter, or by 0.04 × 10²¹ V/m² where it is small.", "Where the asymmetry is near 1, Vzz's sign and axis say little."]}, "run_times": {"this_property": ["r²SCAN single point with electric field gradients, 2 runs (10 atoms): 22 s (864 k-points) and 38 s (1,764 k-points) on 16 vCPUs (AMD EPYC).", "r²SCAN single point (10 atoms, 400 k-points): 17 s on 16 vCPUs (AMD EPYC).", "Together these used 21 vCPU-minutes."]}}